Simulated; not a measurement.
{"formula": "RuAl2", "space_group": "Fddd", "property": "core-level binding energy in X-ray photoemission", "of": {"line": "Ru 3d5/2"}, "method": {"name": "HSE06 without the valence electrons' spin–orbit coupling, with a core electron taken out of one atom in a supercell of 48 atoms, and the valence electrons relaxed (ΔSCF)", "program": "dft", "known_error": "In our tests without moments, this calculation in HSE06 put 15 measured lines of elements past Ti too low by 0.4 to 2.8 eV, so only differences between one element's crystals should be set against measurements."}, "notes": ["The hole leaves the supercell charged. The DFT code adds 0.12 eV for its periodic images, with the electrons' permittivity of 17.7 to 21.4 that it gives in r²SCAN.", "Counted from the valence band's top, an energy tells as much of that top as of the atom's charge, and a spectrum that is counted from the Fermi level would lie higher.", "The energies are the calculation's own, with no measured line to set their scale. In the supercell, the DFT code's search for a lower state of the electrons was off. Satellites, vibrations and surfaces are left out.", "The remaining notes are on the crystal's structure and ground state.", "In an intermetallic compound, boride, carbide or silicide of a transition metal, the gap in r²SCAN can be too wide as well as too narrow."], "structure": {"origin_choice": 2, "cell": {"a": 4.707, "b": 7.979, "c": 8.783}, "sites": [["Ru", "8a", 0.125, 0.125, 0.125], ["Al", "16f", 0.125, 0.454, 0.125]], "relaxed_in": "r²SCAN", "starting_structure": "a calculated one from the Materials Project"}, "values": {"binding_energy_from_the_valence_band_top_eV": 278.27, "counted_from": "the valence band's top"}, "ground_state": {"method": "r²SCAN", "program": "dft", "energy_above_hull_meV_per_atom": 0, "magnetic_order": "none"}, "notes_on_the_results": {"notes": ["The same calculation in plain r²SCAN gives 280.35 eV. Part of that difference is the core's own, and alike in all of the element's crystals."]}, "run_times": {"this_property": ["HSE06 single point (6 atoms, 128 k-points): 9 s on 16 vCPUs (AMD EPYC).", "r²SCAN DFPT permittivity and Born charges with their ground state (6 atoms, 384 k-points, further k-points of its own for the field's response): 11 s on 16 vCPUs (AMD EPYC).", "pydefect, image-charge correction: 1 s on 4 vCPUs (AMD EPYC).", "HSE06 ΔSCF core-level binding energy from a ground state and a spin-polarised core-hole run (48 atoms, 16 k-points): 9.9 min on 32 vCPUs (AMD EPYC).", "r²SCAN single point (6 atoms, 128 k-points): 5 s on 4 vCPUs (AMD EPYC).", "r²SCAN ΔSCF core-level binding energy from a ground state and a spin-polarised core-hole run (48 atoms, 16 k-points): 42 s on 16 vCPUs (AMD EPYC).", "Together these used 5.6 vCPU-hours."]}}